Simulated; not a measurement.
{"formula": "Ni12Ge3Sb", "space_group": "P4/mmm", "property": "relaxed structure and formation energy", "method": {"name": "r²SCAN", "program": "dft", "known_error": "On alloys and other crystals with few anions or none in our tests, it missed measured formation enthalpies by 0.05 eV per atom and volumes by 1.5% on average. Its competing phases and elements may have used any of our builds. Put on one zero, their energies agreed within 0.13 meV per atom in nine of ten, but about one magnetic run in fifty ended in another state."}, "notes": ["A learned potential took the relaxation's first steps, and DFT finished it. No distortion of lower symmetry was looked for, except any that an order of spins or orbitals brings, so the crystal may be unstable against one.", "The values with spin–orbit coupling rest on a further run, with no atom moved. All the others leave it out.", "The hull is built from a list of measured and predicted phases of these elements, in the same method. Most of those were relaxed by a learned potential and then loosely by DFT, which in a few left the potential's cell as it was.", "In our tests the cohesive energies of 22 transition metals missed by 0.4 eV per atom on average, and a compound carries its elements' errors in proportion.", "The states at the Fermi level are averaged over about 0.1 eV.", "A label such as Ni1 counts that element's sites, in the structure's order.", "The formation energy is relative to ferromagnetic fcc Ni, diamond Ge and rhombohedral Sb.", "Our list of phases has no other structure of this formula, so none was compared."], "structure": {"cell": {"a": 3.581, "c": 14.233}, "sites": [["Ni", "1a", 0, 0, 0], ["Ni", "1b", 0, 0, 0.5], ["Ni", "2g", 0, 0, 0.2455], ["Ni", "4i", 0, 0.5, 0.1226], ["Ni", "4i", 0, 0.5, 0.3669], ["Ge", "1c", 0.5, 0.5, 0], ["Ge", "2h", 0.5, 0.5, 0.2434], ["Sb", "1d", 0.5, 0.5, 0.5]], "relaxed_in": "r²SCAN", "before_relaxation": {"source": "a calculated one from the Alexandria database", "space_group": "P4/mmm", "cell": {"a": 3.623, "c": 14.413}, "sites": [["Ni", "1a", 0, 0, 0], ["Ni", "1b", 0, 0, 0.5], ["Ni", "2g", 0, 0, 0.2454], ["Ni", "4i", 0, 0.5, 0.1226], ["Ni", "4i", 0, 0.5, 0.367], ["Ge", "1c", 0.5, 0.5, 0], ["Ge", "2h", 0.5, 0.5, 0.2437], ["Sb", "1d", 0.5, 0.5, 0.5]]}}, "values": {"formation_energy_eV_per_atom": -0.202, "energy_above_hull_meV_per_atom": 13, "cohesive_energy_eV_per_atom": 4.58, "band_gap_eV": 0.0, "states_at_fermi_level_per_eV_per_atom": 0.33, "unenhanced_sommerfeld_coefficient_mJ_per_K2_per_mol_of_atoms": 0.77, "density_g_per_cm3": 9.5, "volume_Å3_per_atom": 11.41, "magnetic_order": "none", "formation_energy_with_spin_orbit_eV_per_atom": -0.201, "band_gap_with_spin_orbit_eV": 0.0, "states_at_fermi_level_with_spin_orbit_per_eV_per_atom": 0.32, "dimensions_of_bonding": 3, "is_polar": false, "nearest_neighbours_Å": {"Ni–Ge": 2.48, "Ni–Ni": 2.49, "Ni–Sb": 2.53}, "neighbours": {"Ni1 and Ni3": "8 Ni at 2.49 to 2.50 Å and 4 Ge at 2.53 Å [cuboctahedron]", "Ni2": "4 Sb at 2.53 Å and 8 Ni at 2.61 Å [cuboctahedron]", "Ni4": "4 Ge (2 at 2.48 and 2 at 2.50 Å) and 8 Ni (4 at 2.50 and 4 at 2.53 Å) [cuboctahedron]", "Ni5": "8 Ni (2 at 2.49, 4 at 2.53 and 2 at 2.61 Å), 2 Ge at 2.51 Å and 2 Sb at 2.61 Å [cuboctahedron]", "Ge1 and Ge2": "12 Ni at 2.48 to 2.53 Å [cuboctahedron]", "Sb": "12 Ni (4 at 2.53 and 8 at 2.61 Å) [cuboctahedron]"}, "shortest_distances_of_other_pairs_Å": {"Ge–Ge": 3.46, "Sb–Sb": 3.58, "Ge–Sb": 3.65}, "lowest_mixture_of_other_formulas": [{"formula": "Ni3Ge", "space_group": "Pm-3m", "share_of_atoms": 0.75, "formation_energy_eV_per_atom": -0.244, "structure_is_from": "the Materials Project"}, {"formula": "NiSb", "space_group": "P6_3/mmc", "share_of_atoms": 0.125, "formation_energy_eV_per_atom": -0.255, "structure_is_from": "the Materials Project"}, {"formula": "Ni", "share_of_atoms": 0.125}], "energy_above_that_mixture_meV_per_atom": 13}, "notes_on_the_results": {"notes": ["The relaxed crystal is itself among the listed phases, one from Alexandria.", "No lower state came from starting with parallel spins."]}, "run_times": {"relaxation_and_ground_state": ["The learned potential PET-OMat, first guess at the structure, which DFT may not use (16 atoms): 8 s on 4 vCPUs (Intel Xeon).", "r²SCAN single point, 4 runs (16 atoms): from 21 s (196 k-points, light settings) to 54 s (196 k-points, spin-polarised, light settings) on 4 vCPUs (Intel Xeon), summing to 2.4 min.", "r²SCAN single point (16 atoms, 1,176 k-points): 32 s on 16 vCPUs (Intel Xeon).", "r²SCAN relaxation (16 atoms, 256 k-points, 6 steps): 17 s on 16 vCPUs (Intel Xeon).", "r²SCAN single point with band energies (16 atoms, 256 k-points, bands at 141 k-points): 35 s on 16 vCPUs (Intel Xeon).", "r²SCAN single point with density of states (16 atoms, 98 k-points, 784-point k-mesh for the density of states): 14 s on 16 vCPUs (Intel Xeon).", "r²SCAN+SOC single point with density of states (16 atoms, 98 k-points, 784-point k-mesh for the density of states): 77 s on 16 vCPUs (Intel Xeon).", "Together these used 57 vCPU-minutes."]}}